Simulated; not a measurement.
{"formula": "Ca2Pd3AgGe4", "space_group": "P-4m2", "property": "plasma frequency and Fermi velocity", "method": {"name": "r²SCAN", "program": "The DFT code and BoltzTraP2 26.3.1", "known_error": "In our tests on 28 metals, its plasma frequencies missed the measured ones by 13% in the median and were mostly too high, most of all in the magnets Fe and FeSn, at 1.7 and 2.6 times the measured."}, "notes": ["BoltzTraP2 interpolated the bands from 1768 irreducible k-points. The sums over the Fermi surface are at 300 K, without spin–orbit coupling. The plasma frequency is Drude's, unscreened. All electrons are taken to have one mean free path λ, which isn't calculated. Correlations that make electrons heavier are left out."], "values": {"plasma_frequency_eV": 5.25, "rms_fermi_velocity_1e5_m_per_s": 6.79, "resistivity_times_mean_free_path_1e-16_ohm_m2": 12.5, "lowest_plasma_frequency_eV": 3.86, "highest_plasma_frequency_eV": 5.82, "resistivity_times_mean_free_path_along_best_axis_1e-16_ohm_m2": 9.96, "resistivity_times_mean_free_path_along_worst_axis_1e-16_ohm_m2": 26.1}, "structure": {"cell": {"a": 4.321, "c": 10.285}, "sites": [["Ca", "2g", 0, 0.5, 0.254], ["Pd", "1a", 0, 0, 0], ["Pd", "2g", 0, 0.5, 0.6264], ["Ag", "1b", 0.5, 0.5, 0], ["Ge", "1c", 0.5, 0.5, 0.5], ["Ge", "1d", 0, 0, 0.5], ["Ge", "2g", 0, 0.5, 0.8644]], "relaxed_in": "r²SCAN", "starting_structure": "a calculated one from the Alexandria database"}, "ground_state": {"method": "r²SCAN", "program": "dft", "energy_above_hull_meV_per_atom": 61, "magnetic_order": "none"}, "notes_on_the_results": {"notes": ["The plasma frequency is 5.82 eV in the ab plane and 3.86 along c, with a root mean square of 5.25. On their own k-mesh, these sums have 0.44 states per eV and atom at the Fermi level.", "The resistivity times λ is 9.96 × 10⁻¹⁶ Ω m² in the ab plane and 26.1 along c, with a harmonic mean of 12.5."]}, "run_times": {"this_property": ["r²SCAN single point with band energies (10 atoms, 256 k-points, bands at 50 k-points): 28 s on 4 vCPUs (AMD EPYC).", "r²SCAN single point with band energies, 9 runs (10 atoms, 256 k-points): from 19 s (bands at 126 k-points) to 44 s (bands at 320 k-points) on 16 vCPUs (AMD EPYC), summing to 5.1 min.", "BoltzTraP2, band interpolation and Boltzmann transport, 5 runs (10 atoms, 7 bands): from 5 s (50 irreducible k-points) to 31 s (1,768 irreducible k-points) on 4 vCPUs (AMD EPYC), summing to 58 s.", "Together these used 87 vCPU-minutes."]}}